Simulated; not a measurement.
{"formula": "BaSeS2", "space_group": "C2/c", "property": "effective masses", "method": {"name": "r²SCAN+rVV10 without spin–orbit coupling or phonons, as the bare bands' conductivity masses, averaged over each edge's carriers at 300 K", "program": "The DFT code and BoltzTraP2 26.3.1"}, "notes": ["A carrier's mass is the harmonic mean over directions.", "The distance to the next band is the least at one k-point, among the states within 0.1 eV of the edge.", "Coordinates of k are in the reciprocal axes of the conventional cell."], "caution": "Some of these results are doubtful; see the notes after them.", "values": {"electron_mass_mₑ": 0.44, "electron_masses_by_direction_mₑ": {"at 17° from [10−1]": 0.23, "along b": 0.6, "at 13° from [101]": 1.1}, "electron_density_of_states_mass_mₑ": 0.5, "effective_density_of_conduction_states_at_300_K_per_cm3": 9e+18, "conduction_bottom_at": "zone-boundary point k = (0, 1, 0)", "distance_to_the_next_conduction_band_eV": 1.25, "hole_mass_mₑ": 0.95, "hole_masses_by_direction_mₑ": {"at 19° from c": 0.53, "at 19° from the normal to the bc plane": 0.87, "along b": 6.7}, "hole_density_of_states_mass_mₑ": 1.5, "effective_density_of_valence_states_at_300_K_per_cm3": 4.8e+19, "valence_top_at": "Γ", "distance_to_the_next_valence_band_eV": 0.65}, "structure": {"cell": {"a": 6.628, "b": 9.557, "c": 7.097, "beta": 80.9}, "sites": [["Ba", "4e", 0, 0.1974, 0.25], ["Se", "4e", 0, 0.7988, 0.25], ["S", "8f", 0.2366, 0.0676, 0.5749]], "relaxed_in": "r²SCAN+rVV10", "starting_structure": "a calculated one from the Alexandria database"}, "ground_state": {"method": "r²SCAN+rVV10", "program": "dft", "energy_above_hull_meV_per_atom": 90, "magnetic_order": "none"}, "notes_on_the_results": {"notes": ["The gap of these bands, 0.89 eV, is well under HSE06's with spin–orbit coupling, 1.61, so a light band's mass is probably too light.", "The remaining notes are on the crystal's structure and ground state.", "The crystal's relaxation moved far from the starting structure.", "The crystal lies 90 meV per atom above another structure of this formula, one from OQMD in space group P-42_1m.", "At its size, the gap in r²SCAN+rVV10 is typically 20 to 40% too narrow, by our tests, and can be under half the real one."], "on_the_method": {"known_error": "These bands' gap is far from HSE06's, which our tests don't cover, and a light band's mass can then be off by a factor of two or more."}}, "run_times": {"this_property": ["r²SCAN+rVV10 single point with band energies, 5 runs (8 atoms, 120 k-points): from 8 s (bands at 74 k-points) to 17 s (bands at 320 k-points) on 16 vCPUs (AMD EPYC), summing to 64 s.", "BoltzTraP2, band interpolation and Boltzmann transport (8 atoms, 3 bands, 591 irreducible k-points): 5 s on 4 vCPUs (AMD EPYC).", "Together these used 17 vCPU-minutes."]}}